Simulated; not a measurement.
{"formula": "As2Se3", "space_group": "Pnma", "property": "point defect", "of": {"defect": "P on Se's site", "site": ["Se", "4c", 0.2081, 0.25, 0.313]}, "method": {"name": "r²SCAN+rVV10 supercell at one k-point, searched from several starting structures in PBEsol, corrected for its size, and set against HSE06's band edges", "program": "VASP 6.6.1, with our DFT code for the band edges and the permittivity, and pydefect 0.10.1 for the correction", "known_error": "Twenty-four acceptors' levels were 0.26 eV from measured ones on average, and mostly too deep; formation energies were 0.5 eV off for Schottky and Frenkel pairs, nearly all in halides, and a like calculation of neutral oxygen vacancies was 0.8 eV off."}, "notes": ["Only the nearest neighbours are listed, so longer bonds may be left out."], "caution": "Some of these results are doubtful; see the notes after them.", "structure": {"cell": {"a": 11.735, "b": 3.711, "c": 11.447}, "sites": [["As", "4c", 0.0521, 0.25, 0.1738], ["As", "4c", 0.3696, 0.25, 0.9599], ["Se", "4c", 0.0564, 0.25, 0.6239], ["Se", "4c", 0.2081, 0.25, 0.313], ["Se", "4c", 0.3675, 0.25, 0.5557]], "relaxed_in": "r²SCAN+rVV10", "starting_structure": "a calculated one from the Open Quantum Materials Database"}, "values": {"stable_charges": null, "transition_levels": null, "formation_energy_with_fermi_level_at_valence_band_top_eV": null, "formation_energy_with_fermi_level_in_mid_gap_eV": null}, "ground_state": {"method": "r²SCAN+rVV10", "program": "our DFT code", "energy_above_hull_meV_per_atom": 34, "magnetic_order": "none"}, "notes_on_the_results": {"notes": ["Charges from +1 to −1 were calculated, in a supercell of 60 atoms whose images lie 11.1 Å apart. There, at one mean-value k-point, away from Γ, VASP relaxed eight defect structures with PBEsol, and then, with r²SCAN+rVV10, the best at each charge that the defect held. A relaxation stops, often at its first step in the second functional, once it is predicted to gain under 4 meV more in the first or 8 meV in the second, and that gain is counted. One that runs out of steps may have up to 50 meV left. The size correction (after Kumagai and Oba) uses a static permittivity of 10 to over 200 by axis. Of three sites it is on the one that is lowest at a charge of −1, by 0.05 and 0.11 eV in PBEsol. Its other charges were started only there, and on another site its levels may differ.", "The band edges are HSE06's, by our DFT code, 1.3 eV apart. Aligned by the mean electrostatic potential, HSE06's valence-band top lies 0.16 eV below r²SCAN+rVV10's, and its conduction-band bottom 0.23 eV above r²SCAN+rVV10's, whose gap is 0.89 eV with the supercell's settings. Unless it is said below, a deep level stays put while those edges move, so its depth changes by that edge's shift.", "The defect's levels aren't settled, since at a charge of +1 the whole cell rearranged. Started from the same rearrangement, the perfect supercell falls by 0.19 eV in PBEsol, so at the search's rough settings the crystal itself isn't stable.", "The study goes on without counting those runs of the defect, so none of the numbers below is settled. As the Fermi level rises through the gap, the defect's charge goes from 0 to −1. (0/−1) is shallow: no deeper state of its hole was found, and a hydrogen-like model with a calculated band mass of 0.63 free-electron masses binds it by under 0.01 eV.", "At a charge of −1, it has 3 As at 2.34 to 2.41 Å, where Se had 3 As at 2.43 to 2.66 Å.", "Formation energy, not settled: 0.67 eV with the Fermi level in mid-gap (1.30 eV at the valence-band top and 0.03 eV at the conduction-band bottom), under the conditions of growth that favour the defect most, with chemical potentials, counted from the elements at 0 K, of −0.08 eV for P and −0.08 eV for Se, in equilibrium with solid As₄Se₄ from the Materials Project and solid PSe from the Materials Project.", "At a charge of +1 at least one starting structure didn't settle, or rearranged the whole cell, and is left out.", "These further numbers aren't settled. A state at a charge of +1 isn't counted, since a carrier is too loosely held for this method to be trusted on its energy. If it is counted, then by r²SCAN+rVV10's own states, at +1 and −1, (+1/−1) lies 0.07 eV above the valence-band top. A carrier in a wide orbital is counted from its band edge there, and moves with it from r²SCAN to HSE06. The energy of so spread a hole depends on the cell. At its one k-point, the perfect crystal's highest filled level lies 0.04 eV below the valence-band top.", "The remaining notes are on the crystal's structure and ground state.", "The crystal lies 34 meV per atom above another structure of this formula, a measured one (COD 9011471) in space group P2_1/c, whose strongest bonds, judged by their lengths, form layers.", "At its size, the gap in r²SCAN+rVV10 is typically 20 to 40% too narrow, by our tests, and can be under half the real one."]}, "run_times": {"this_property": ["Our DFT code, r²SCAN single point, 2 runs (20 atoms): 15 s (16 k-points) and 38 s (90 k-points) on 4 vCPUs (AMD EPYC).", "Our DFT code, r²SCAN single point with band energies, 3 runs (20 atoms, 48 k-points): from 15 s (bands at 15 k-points) to 61 s (bands at 89 k-points) on 16 vCPUs, summing to 93 s.", "Our DFT code, r²SCAN single point with band energies (20 atoms, 48 k-points, bands at 4 k-points): 29 s on 4 vCPUs (AMD EPYC).", "Our DFT code, HSE06 single point with band energies (20 atoms, 32 k-points, bands at 4 k-points): 4.0 min on 32 vCPUs (AMD EPYC).", "Our DFT code, r²SCAN DFPT Γ-point phonons, permittivity and Born charges with their ground state (20 atoms, 48 k-points, 400-point k-mesh for the field's response in a reduced basis): 48 min on 16 vCPUs (AMD EPYC).", "Our DFT code, r²SCAN DFPT permittivity and Born charges with their ground state (20 atoms, 180 k-points, further k-points of its own for the field's response): 6.8 min on 16 vCPUs (AMD EPYC).", "Our DFT code, r²SCAN DFPT Γ-point phonons with their ground state (20 atoms, 180 k-points): 4.2 min on 16 vCPUs (AMD EPYC).", "pydefect, finite-size charge corrections, 9 runs: 2 to 3 s each on 4 vCPUs, summing to 21 s.", "Its runs, timed or not, include those on the perfect crystal, and any on an element, but not those behind its hull of competing phases."]}}